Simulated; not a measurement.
{"subject": "A step of wet etching: the Si–O bond of Si(OSi(OH)₃)₂(OH)–OSi(OH)₃, attacked in water by water, helped by H₃PO₄, with 3 further water molecules", "context": "The cluster is a free molecule that stands for one site of SiO₂, with no lattice to hold it. The etchant is met in hot phosphoric acid. Clusters and etchants are crossed systematically, so this needn't be a workable etch, and one step's rate isn't a film's etch rate.", "cluster_smiles": "O[Si](O)(O)O[Si:1](O)(O[Si](O)(O)O)[O:2][Si](O)(O)O", "etchant_smiles": "[OH2:3].OP(O)(O)=O", "numbered_atoms": "1 is the centre, 2 leaves it, and 3 or an atom like it attacks. Protons on N, O, S and halogens are free to move, so the names are of the starting forms.", "total_charge": 0, "method": {"search": "A learned potential (OrbMol-v2), with a correction for the solvent that we fitted to DFT, searched at random for the complexes, intermediates and saddles, with protons passing directly or by way of the other molecules. It kept only paths on which the named etchant breaks the named bond, though a water may bind the centre too, and which leave the cluster's other bonds whole. So an attack by another of the molecules, on another bond or on a capping group may be faster. Most of that search ran on a quicker network that we taught to copy the potential, which then refined the lowest. All structures are closed shells, so no path by way of radicals, or of the solid's own electrons and holes, was searched.", "structures_and_vibrations": "B3LYP-D4 in PySCF, in a C-PCM continuum of water with SMD's radii (but at least 2 Å for metals), then converged the lowest candidates, followed each saddle downhill to both its ends by relaxations in short steps, and gave the vibrations, by differences of its forces. Its basis is def2-SVP on H to F, and def2-TZVP on heavier atoms without the main groups' f functions, with diffuse functions on N, chalcogens and halogens. Every structure, vibration and energy here is from DFT or beyond. ", "energies": "Final energies are single points by PySCF, in the def2-TZVPD basis with density fitting, in SMD's continuum of water at 25 °C, with SMD18's radii for Br and I and at least 2 Å for each metal. Elements past Kr have def2's scalar-relativistic core potentials, and there is no other relativity, no spin–orbit coupling and no counterpoise correction. The second continuum is C-PCM, with 1.2 times the van der Waals radii (1.32 Å for H, and at least 2.4 Å for metals) and no surface tensions. The values in a vacuum are on the same structures. There most ions with two or more negative charges don't bind their last electrons, which only the basis holds in. CCSD(T) is a composite estimate of its basis limit in a vacuum, with ωB97M-V's solvation energy added: Hartree–Fock in quadruple zeta, MP2's correlation extrapolated from triple and quadruple zeta (both by PySCF), and Psi4's DLPNO-CCSD(T) less its local MP2 in triple zeta, with its normal cut-offs, but for a tight one on pairs and looser ones on triples. The bases are jun-cc-pV(n+d)Z for H, B to F and Al to Cl, cc-pwCVnZ for the d block, and aug-cc-pwCVnZ less its highest diffuse shell for the heavier p block, with core potentials from Cu on. The d block's outer cores and the heavier p block's d shells are correlated, and other cores are frozen. On 14 small reactions of ours, the local approximation was 0.014 eV (0.6% of their mean size) from canonical CCSD(T) on average, and at most 0.04 eV (3%), and bound every complex a little too weakly.", "charges_and_bond_orders": "Charges, Wiberg's bond orders (both in intrinsic atomic orbitals) and frontier levels are ωB97M-V's in SMD. Atoms are numbered by their lines in that point's own structure, and angles are in degrees.", "free_energies": "A free energy adds to each method's energy the zero-point and thermal terms of a rigid rotor and harmonic oscillator, with Grimme's free-rotor entropy for soft modes, at 1 mol/L. Each state is the lowest arrangement that was found for it, with no symmetry number or entropy of conformers, so values are for one bond. Changes of conformer and of hydrogen bonds, the moves of protons away from an intermediate's centre or within the reactants' and products' complexes, and a metal's uptake of water are all taken to be fast.", "barriers_and_rates": "The barrier is the largest rise in free energy along the path, from the separate reactants, their complex, or any intermediate that is reached before that rise's top. B3LYP-D4, with estimated thermal terms, judges which minima off the path are so reached. But where such a minimum seemed deep enough to raise the barrier, and its way in lay within about 30 kJ/mol of that top, ωB97M-V at 25 °C settles it for all methods. Every method's barrier is along the path that is lowest by ωB97M-V, which needn't be its own lowest. Rates are Eyring's, with no tunnelling or recrossing. The continuum is that of pure water at 25 °C at every temperature, which is a rough stand-in for a hot or concentrated bath, and its own entropy is counted in the energy. Bringing molecules together costs a gas's entropy here, so a barrier from the separate reactants probably grows too fast with temperature, by roughly 15 kJ/mol in 100 K, and these rates give no reliable activation energy."}, "known_errors": "These calculations missed their check against measurements, in every method. On 31 measured rates of molecules in water, ωB97M-V's barriers are 13 kJ/mol (17%) off on average, which is over a hundredfold in rate. It orders 49 of 53 clearly different pairs of molecules' rates rightly, but its differences are about as far off as the measured ones are large. Against 19 etch rates of Si, Ge and their compounds, each taken as one site's barrier, it's 27 kJ/mol (30%) off, and orders only 16 of 21 clear pairs rightly, so it doesn't predict selectivities. Its 22 activation energies are 30 kJ/mol (51%) too low on average. No molecule tested an oxidation, fluoride's attack on Si, or any bond of Si or Ge but Si–O, and nothing tested HfO₂, ZrO₂, a low-k film or any III–V compound but AlN. For Si–O bonds, ωB97M-V's barriers are 13 kJ/mol (19%) too high on average for four methylsiloxanes with H₃O⁺ and OH⁻, but 30 (30%) too low against six etch rates of silica. Water's own path also runs in such a bath, so a barrier above water's doesn't mean that this etchant slows the step. In our own tests, three new searches in place of the one, with an earlier and less thorough way of following them up, moved 102 barriers by 4 kJ/mol (6%) on average, 13 of them by over 10, and by at most 26. Converging and vibrating the structures again in a triple-zeta basis on every atom moved 21 smaller cases' barriers by 1.2 kJ/mol (1.4%) on average, and by at most 4. The forces leave out the grid's response. Adding it, on a finer grid, moved 34 structures' free energies by 0.3 kJ/mol on average (0.4% of a typical barrier), and by at most 3.", "separate_reactants": {"about": "The zero of every level is the cluster alone at 1 mol/L, and the etchant together with its waters at 1 mol/L, each in the continuum.", "cluster": {"centre": "Si6", "centre's_charge": 1.98, "centre's_neighbours": [{"atoms": "Si6–O13", "group": "O(Si), which leaves", "length_ang": 1.62, "bond_order": 0.72, "charge": -1.02, "hydrogen_bonds_accepted": 0}, {"atoms": "Si6–O5", "group": "O(Si)", "length_ang": 1.625, "bond_order": 0.71, "charge": -1.02, "hydrogen_bonds_accepted": 0, "angle_from_the_leaving_atom": 110}, {"atoms": "Si6–O7", "group": "OH", "length_ang": 1.621, "bond_order": 0.78, "charge": -0.9, "hydrogen_bonds_accepted": 0, "angle_from_the_leaving_atom": 106}, {"atoms": "Si6–O8", "group": "O(Si)", "length_ang": 1.624, "bond_order": 0.71, "charge": -1.02, "hydrogen_bonds_accepted": 0, "angle_from_the_leaving_atom": 110}], "highest_filled_eV": -11.511, "lowest_empty_eV": 0.395}, "etchant_with_its_waters": {"molecules": "H₃PO₄ + 4 H₂O", "highest_filled_eV": -11.133}}, "mechanism": "associative: the centre takes a new group, and the bond breaks afterwards", "lowest_path_found": [{"point": "the reactants' complex", "molecules": "Si₄H₁₀O₁₃ + H₃PO₄ + 4 H₂O", "free_energy_at_25_C_kJ_per_mol": {"ωB97M-V": 7.0, "PBE0-D3(BJ)": -2.3, "r²SCAN-D4": -2.6, "LC-ωPBE-D3(BJ)": 5.1, "ωB97M-V in C-PCM": 2.7}, "energy_without_thermal_terms_by_ωB97M-V_kJ_per_mol": -74.8, "centre": "Si6", "centre's_charge": 1.96, "centre's_neighbours": [{"atoms": "Si6–O13", "group": "O(Si), which leaves", "length_ang": 1.623, "bond_order": 0.72, "charge": -1.01, "hydrogen_bonds_accepted": 0}, {"atoms": "Si6–O5", "group": "O(Si)", "length_ang": 1.618, "bond_order": 0.71, "charge": -1.02, "hydrogen_bonds_accepted": 0, "angle_from_the_leaving_atom": 111}, {"atoms": "Si6–O7", "group": "OH", "length_ang": 1.625, "bond_order": 0.78, "charge": -0.92, "hydrogen_bonds_accepted": 0, "angle_from_the_leaving_atom": 108}, {"atoms": "Si6–O8", "group": "O(Si)", "length_ang": 1.626, "bond_order": 0.71, "charge": -1.02, "hydrogen_bonds_accepted": 0, "angle_from_the_leaving_atom": 108}]}, {"point": "saddle 1", "what": "Between the two ends of its descents, Si6–O24 forms.", "unstable_mode_per_cm": "110i", "that_mode_mostly_changes": ["Si6–O24"], "free_energy_at_25_C_kJ_per_mol": {"ωB97M-V": 61.4, "PBE0-D3(BJ)": 62.2, "r²SCAN-D4": 57.2, "LC-ωPBE-D3(BJ)": 62.9, "ωB97M-V in C-PCM": 63.8}, "energy_without_thermal_terms_by_ωB97M-V_kJ_per_mol": -24.7, "centre": "Si6", "centre's_charge": 1.91, "centre's_neighbours": [{"atoms": "Si6–O13", "group": "O(Si), which leaves", "length_ang": 1.72, "bond_order": 0.58, "charge": -1.0, "hydrogen_bonds_accepted": 1}, {"atoms": "Si6–O5", "group": "O(Si)", "length_ang": 1.628, "bond_order": 0.7, "charge": -1.01, "hydrogen_bonds_accepted": 0, "angle_from_the_leaving_atom": 98}, {"atoms": "Si6–O7", "group": "OH", "length_ang": 1.636, "bond_order": 0.78, "charge": -0.9, "hydrogen_bonds_accepted": 0, "angle_from_the_leaving_atom": 101}, {"atoms": "Si6–O8", "group": "O(Si)", "length_ang": 1.628, "bond_order": 0.7, "charge": -1.01, "hydrogen_bonds_accepted": 0, "angle_from_the_leaving_atom": 97}, {"atoms": "Si6–O24", "group": "OH₂", "length_ang": 2.253, "bond_order": 0.23, "charge": -0.73, "hydrogen_bonds_accepted": 0, "angle_from_the_leaving_atom": 178}]}, {"point": "intermediate 1", "what": "an adduct", "molecules": "Si₄H₁₂O₁₄ + H₃PO₄ + 3 H₂O", "free_energy_at_25_C_kJ_per_mol": {"ωB97M-V": 60.0, "PBE0-D3(BJ)": 59.6, "r²SCAN-D4": 54.4, "LC-ωPBE-D3(BJ)": 59.6, "ωB97M-V in C-PCM": 62.9}, "energy_without_thermal_terms_by_ωB97M-V_kJ_per_mol": -26.5, "centre": "Si6", "centre's_charge": 1.9, "centre's_neighbours": [{"atoms": "Si6–O13", "group": "O(Si), which leaves", "length_ang": 1.752, "bond_order": 0.55, "charge": -1.0, "hydrogen_bonds_accepted": 1}, {"atoms": "Si6–O5", "group": "O(Si)", "length_ang": 1.639, "bond_order": 0.68, "charge": -1.01, "hydrogen_bonds_accepted": 0, "angle_from_the_leaving_atom": 95}, {"atoms": "Si6–O7", "group": "OH", "length_ang": 1.644, "bond_order": 0.76, "charge": -0.91, "hydrogen_bonds_accepted": 0, "angle_from_the_leaving_atom": 98}, {"atoms": "Si6–O8", "group": "O(Si)", "length_ang": 1.641, "bond_order": 0.68, "charge": -1.01, "hydrogen_bonds_accepted": 0, "angle_from_the_leaving_atom": 93}, {"atoms": "Si6–O24", "group": "OH₂", "length_ang": 2.028, "bond_order": 0.33, "charge": -0.7, "hydrogen_bonds_accepted": 0, "angle_from_the_leaving_atom": 177}]}, {"point": "saddle 2", "what": "Between the two ends of its descents, H39 moves from O19 to O13.", "unstable_mode_per_cm": "613i", "that_mode_mostly_changes": ["O13–H39", "O19–H39"], "free_energy_at_25_C_kJ_per_mol": {"ωB97M-V": 62.1, "PBE0-D3(BJ)": 59.1, "r²SCAN-D4": 52.5, "LC-ωPBE-D3(BJ)": 57.2, "ωB97M-V in C-PCM": 63.3}, "energy_without_thermal_terms_by_ωB97M-V_kJ_per_mol": -14.3, "note": "By ωB97M-V, with the thermal terms, it lies under a neighbouring minimum, and so is no barrier from that side.", "centre": "Si6", "centre's_charge": 1.9, "centre's_neighbours": [{"atoms": "Si6–O13", "group": "OH(Si), which leaves", "length_ang": 1.812, "bond_order": 0.47, "charge": -0.91, "hydrogen_bonds_accepted": 0}, {"atoms": "Si6–O5", "group": "O(Si)", "length_ang": 1.636, "bond_order": 0.68, "charge": -1.01, "hydrogen_bonds_accepted": 0, "angle_from_the_leaving_atom": 93}, {"atoms": "Si6–O7", "group": "OH", "length_ang": 1.648, "bond_order": 0.75, "charge": -0.88, "hydrogen_bonds_accepted": 1, "angle_from_the_leaving_atom": 89}, {"atoms": "Si6–O8", "group": "O(Si)", "length_ang": 1.635, "bond_order": 0.7, "charge": -1.01, "hydrogen_bonds_accepted": 0, "angle_from_the_leaving_atom": 93}, {"atoms": "Si6–O24", "group": "OH₂", "length_ang": 1.936, "bond_order": 0.39, "charge": -0.71, "hydrogen_bonds_accepted": 0, "angle_from_the_leaving_atom": 177}], "other_changing_bonds": [{"atoms": "O13–H39", "length_ang": 1.196, "bond_order": 0.41}, {"atoms": "O19–H39", "length_ang": 1.215, "bond_order": 0.41}]}, {"point": "intermediate 2", "what": "an adduct", "molecules": "Si₄H₁₃O₁₄⁺ + H₂PO₄⁻ + 3 H₂O", "free_energy_at_25_C_kJ_per_mol": {"ωB97M-V": 68.4, "PBE0-D3(BJ)": 65.7, "r²SCAN-D4": 60.7, "LC-ωPBE-D3(BJ)": 64.0, "ωB97M-V in C-PCM": 69.7}, "energy_without_thermal_terms_by_ωB97M-V_kJ_per_mol": -17.0, "centre": "Si6", "centre's_charge": 1.91, "centre's_neighbours": [{"atoms": "Si6–O13", "group": "OH(Si), which leaves", "length_ang": 1.877, "bond_order": 0.41, "charge": -0.85, "hydrogen_bonds_accepted": 0}, {"atoms": "Si6–O5", "group": "O(Si)", "length_ang": 1.629, "bond_order": 0.69, "charge": -1.01, "hydrogen_bonds_accepted": 0, "angle_from_the_leaving_atom": 91}, {"atoms": "Si6–O7", "group": "OH", "length_ang": 1.644, "bond_order": 0.75, "charge": -0.88, "hydrogen_bonds_accepted": 0, "angle_from_the_leaving_atom": 87}, {"atoms": "Si6–O8", "group": "O(Si)", "length_ang": 1.629, "bond_order": 0.71, "charge": -1.02, "hydrogen_bonds_accepted": 0, "angle_from_the_leaving_atom": 92}, {"atoms": "Si6–O24", "group": "OH₂", "length_ang": 1.882, "bond_order": 0.42, "charge": -0.71, "hydrogen_bonds_accepted": 0, "angle_from_the_leaving_atom": 177}]}, {"point": "saddle 3", "what": "Between the two ends of its descents, Si6–O13 breaks.", "unstable_mode_per_cm": "125i", "that_mode_mostly_changes": ["Si6–O13"], "free_energy_at_25_C_kJ_per_mol": {"ωB97M-V": 80.6, "PBE0-D3(BJ)": 76.4, "r²SCAN-D4": 70.8, "LC-ωPBE-D3(BJ)": 78.4, "ωB97M-V in C-PCM": 83.1}, "energy_without_thermal_terms_by_ωB97M-V_kJ_per_mol": -5.2, "centre": "Si6", "centre's_charge": 1.93, "centre's_neighbours": [{"atoms": "Si6–O13", "group": "OH(Si), which leaves", "length_ang": 2.284, "bond_order": 0.21, "charge": -0.88, "hydrogen_bonds_accepted": 0}, {"atoms": "Si6–O5", "group": "O(Si)", "length_ang": 1.611, "bond_order": 0.72, "charge": -1.01, "hydrogen_bonds_accepted": 0, "angle_from_the_leaving_atom": 83}, {"atoms": "Si6–O7", "group": "OH", "length_ang": 1.615, "bond_order": 0.82, "charge": -0.89, "hydrogen_bonds_accepted": 0, "angle_from_the_leaving_atom": 85}, {"atoms": "Si6–O8", "group": "O(Si)", "length_ang": 1.615, "bond_order": 0.73, "charge": -1.01, "hydrogen_bonds_accepted": 0, "angle_from_the_leaving_atom": 85}, {"atoms": "Si6–O24", "group": "OH₂", "length_ang": 1.781, "bond_order": 0.49, "charge": -0.71, "hydrogen_bonds_accepted": 0, "angle_from_the_leaving_atom": 178}]}, {"point": "the products' complex", "molecules": "Si₃H₈O₁₀ + SiH₄O₄ + H₃PO₄ + 3 H₂O", "free_energy_at_25_C_kJ_per_mol": {"ωB97M-V": 28.7, "PBE0-D3(BJ)": 19.0, "r²SCAN-D4": 17.1, "LC-ωPBE-D3(BJ)": 27.1, "ωB97M-V in C-PCM": 27.5}, "energy_without_thermal_terms_by_ωB97M-V_kJ_per_mol": -44.4, "centre": "Si6", "centre's_charge": 1.96, "centre's_neighbours": [{"atoms": "Si6–O13", "group": "OH(Si), which leaves", "length_ang": 3.665, "bond_order": 0, "charge": -0.9, "hydrogen_bonds_accepted": 1}, {"atoms": "Si6–O5", "group": "O(Si)", "length_ang": 1.621, "bond_order": 0.73, "charge": -1.01, "hydrogen_bonds_accepted": 0}, {"atoms": "Si6–O7", "group": "OH", "length_ang": 1.626, "bond_order": 0.78, "charge": -0.91, "hydrogen_bonds_accepted": 0}, {"atoms": "Si6–O8", "group": "O(Si)", "length_ang": 1.617, "bond_order": 0.72, "charge": -1.02, "hydrogen_bonds_accepted": 0}, {"atoms": "Si6–O24", "group": "OH", "length_ang": 1.643, "bond_order": 0.71, "charge": -0.88, "hydrogen_bonds_accepted": 1}], "imaginary_modes_counted_as_real_per_cm": ["19i"]}], "barrier": {"at_25_C_kJ_per_mol": {"ωB97M-V": 80.6, "PBE0-D3(BJ)": 78.8, "r²SCAN-D4": 73.4, "LC-ωPBE-D3(BJ)": 78.4, "ωB97M-V in C-PCM": 83.1}, "range_over_the_methods_kJ_per_mol": 9.7, "that_range_as_percent_of_ωB97M-V's_barrier": 12, "by_ωB97M-V_it_runs": "from the separate reactants to saddle 3", "its_parts_by_ωB97M-V_kJ_per_mol": {"energy_in_a_vacuum": -40.4, "the_continuum": 35.3, "zero_point_energy": 16.0, "thermal_enthalpy": -6.5, "minus_T_times_entropy": 76.2}, "the_same_rise_by_the_structures'_B3LYP-D4_kJ_per_mol": 61.4}, "rates": [{"celsius": 25, "barrier_by_ωB97M-V_kJ_per_mol": 80.6, "log10_of_the_rate_per_second_with_1_mol_per_L_of_etchant": {"ωB97M-V": -1.3, "PBE0-D3(BJ)": -1.0, "r²SCAN-D4": -0.1, "LC-ωPBE-D3(BJ)": -0.9, "ωB97M-V in C-PCM": -1.8}, "log10_of_the_dilute_rate_constant_from_the_separate_reactants_by_ωB97M-V_L_per_mol_s": -1.3}, {"celsius": 80, "barrier_by_ωB97M-V_kJ_per_mol": 94.8, "log10_of_the_rate_per_second_with_1_mol_per_L_of_etchant": {"ωB97M-V": -1.2, "PBE0-D3(BJ)": -0.5, "r²SCAN-D4": 0.3, "LC-ωPBE-D3(BJ)": -0.8, "ωB97M-V in C-PCM": -1.5}}, {"celsius": 160, "barrier_by_ωB97M-V_kJ_per_mol": 115.6, "log10_of_the_rate_per_second_with_1_mol_per_L_of_etchant": {"ωB97M-V": -1.0, "PBE0-D3(BJ)": -0.5, "r²SCAN-D4": 0.2, "LC-ωPBE-D3(BJ)": -0.7, "ωB97M-V in C-PCM": -1.3}}], "another_path": {"mechanism": "associative: the centre takes a new group, and the bond breaks afterwards", "points": ["the reactants' complex", "saddle 1", "intermediate 1", {"point": "saddle 4", "what": "Between the two ends of its descents, Si6–O13 breaks and H39 moves from O19 to O13.", "unstable_mode_per_cm": "115i", "that_mode_mostly_changes": ["Si6–O13"], "free_energy_at_25_C_kJ_per_mol": {"ωB97M-V": 87.1, "PBE0-D3(BJ)": 82.4, "r²SCAN-D4": 76.7, "LC-ωPBE-D3(BJ)": 86.3, "ωB97M-V in C-PCM": 91.3}, "energy_without_thermal_terms_by_ωB97M-V_kJ_per_mol": -0.3, "centre": "Si6", "centre's_charge": 1.93, "centre's_neighbours": [{"atoms": "Si6–O13", "group": "OH(Si), which leaves", "length_ang": 2.244, "bond_order": 0.22, "charge": -0.87, "hydrogen_bonds_accepted": 0}, {"atoms": "Si6–O5", "group": "O(Si)", "length_ang": 1.607, "bond_order": 0.73, "charge": -1.01, "hydrogen_bonds_accepted": 0, "angle_from_the_leaving_atom": 85}, {"atoms": "Si6–O7", "group": "OH", "length_ang": 1.613, "bond_order": 0.82, "charge": -0.9, "hydrogen_bonds_accepted": 0, "angle_from_the_leaving_atom": 89}, {"atoms": "Si6–O8", "group": "O(Si)", "length_ang": 1.614, "bond_order": 0.72, "charge": -1.01, "hydrogen_bonds_accepted": 0, "angle_from_the_leaving_atom": 81}, {"atoms": "Si6–O24", "group": "OH₂", "length_ang": 1.802, "bond_order": 0.48, "charge": -0.7, "hydrogen_bonds_accepted": 0, "angle_from_the_leaving_atom": 176}], "other_changing_bonds": [{"atoms": "O19–H39", "length_ang": 1.555, "bond_order": 0.16}], "other_imaginary_modes_counted_as_real_per_cm": ["20i"]}, "the products' complex"], "barrier_at_25_C_kJ_per_mol": {"ωB97M-V": 87.1, "PBE0-D3(BJ)": 84.7, "r²SCAN-D4": 79.3, "LC-ωPBE-D3(BJ)": 86.3, "ωB97M-V in C-PCM": 91.3}}, "net_reaction": {"about": "That bond's reaction with the neutral reagent, between separate molecules in the continuum with no explicit water, each at 1 mol/L but for water, which is pure. Against eight measured equilibria, ωB97M-V's net reactions are 28 kJ/mol (109%) too favourable for the four in which HF replaces a borate's OH, and 6 (47%) off on average for the rest.", "smiles": "O + O[Si](O)(O)O[Si](O)(O[Si](O)(O)O)O[Si](O)(O)O >> O[Si](O)(O)O + O[Si](O)(O)O[Si](O)(O)O[Si](O)(O)O", "free_energy_at_25_C_kJ_per_mol": {"ωB97M-V": 15.8, "PBE0-D3(BJ)": 20.3, "r²SCAN-D4": 18.1, "LC-ωPBE-D3(BJ)": 19.0, "CCSD(T)": 18.1, "ωB97M-V in C-PCM": 18.9}, "energy_without_thermal_terms_by_ωB97M-V_kJ_per_mol": 41.0}, "other_saddles_or_held_points": {"about": "These are the structures' own B3LYP-D4 energies, with no thermal terms, above the reactants' complex. None is on the paths above.", "list": [{"between": ["the reactants' complex", "intermediate 2"], "is_a_saddle": true, "energy_kJ_per_mol": 81.7, "changing_bonds_ang": ["Si–O 1.91", "O–H 1.15", "O–H 1.28"]}, {"between": ["the reactants' complex", "the products' complex"], "is_a_saddle": true, "energy_kJ_per_mol": 93.7, "changing_bonds_ang": ["Si–O 2.20", "O–H 1.44", "O–H 1.06"]}]}, "starts_in_the_search": 10021, "series": ["Si(OH)–OSi(OH)₃, with OH or OSi(OH)₃ on the centre, in which what changes is the number of OSi(OH)₃ groups on the centre", "Si(OSi(OH)₃)₂(OH)–OSi(OH)₃ with each etchant"], "structures_ang": {"the separate cluster": ["O -2.618 0.255 -0.659", "Si -1.614 1.100 -1.651", "O -2.492 2.291 -2.328", "O -0.960 0.195 -2.828", "O -0.476 1.691 -0.649", "Si 0.790 1.401 0.327", "O 1.569 2.771 0.706", "O 1.781 0.346 -0.412", "Si 2.101 -1.190 -0.841", "O 3.571 -1.328 -1.524", "O 2.015 -2.190 0.434", "O 0.990 -1.519 -2.007", "O 0.267 0.775 1.727", "Si -0.716 -0.277 2.486", "O -0.092 -1.750 2.104", "O -2.259 -0.089 2.021", "O -0.628 -0.115 4.102", "H -3.347 -0.261 -1.034", "H -2.120 2.798 -3.066", "H -0.255 -0.455 -2.589", "H 2.009 3.285 0.012", "H 4.362 -1.338 -0.964", "H 1.265 -2.086 1.068", "H 0.954 -2.401 -2.408", "H -0.553 -2.557 2.381", "H -2.454 0.027 1.059", "H -1.088 0.621 4.533"], "the reactants' complex": ["O -1.146 -2.769 -0.428", "Si 0.016 -2.207 -1.412", "O 1.346 -3.128 -1.309", "O -0.455 -2.218 -2.999", "O 0.277 -0.638 -1.109", "Si 1.146 0.694 -0.808", "O 1.635 1.399 -2.189", "O 0.222 1.692 0.083", "Si -1.241 2.411 0.193", "O -2.400 1.288 -0.149", "O -1.398 3.047 1.674", "O -1.410 3.604 -0.903", "O 2.474 0.327 0.051", "Si 2.985 0.011 1.567", "O 2.114 -1.179 2.250", "O 2.822 1.336 2.523", "O 4.557 -0.405 1.518", "O 0.259 1.945 3.487", "O -2.737 0.465 -2.578", "P -1.794 1.073 -3.666", "O -1.142 -0.137 -4.411", "O -2.689 1.767 -4.768", "O -0.839 2.083 -3.133", "O -0.374 -0.664 3.077", "O 2.182 -3.719 1.149", "O -2.295 -0.979 1.211", "H -1.628 -2.130 0.161", "H 1.659 -3.393 -0.398", "H -0.672 -3.057 -3.433", "H 0.875 1.714 -2.734", "H -2.400 0.441 0.387", "H -0.791 2.705 2.382", "H -1.276 3.290 -1.827", "H 1.174 -1.019 2.550", "H 3.276 2.155 2.270", "H 4.892 -0.950 0.790", "H 1.195 1.843 3.198", "H 0.292 2.317 4.382", "H -2.629 0.814 -1.628", "H -0.869 -0.934 -3.853", "H -3.331 1.189 -5.219", "H -0.259 0.288 3.330", "H -0.564 -1.134 3.904", "H 1.556 -4.286 1.626", "H 2.150 -2.851 1.612", "H -1.634 -0.868 1.946", "H -3.129 -1.237 1.634"], "saddle 1": ["O 3.833 -0.510 1.884", "Si 2.284 -0.832 1.500", "O 2.200 -2.302 0.771", "O 1.485 -0.814 2.926", "O 1.722 0.274 0.463", "Si 0.713 1.435 -0.068", "O 1.265 2.972 -0.167", "O -0.448 1.005 -1.125", "Si -1.265 -0.063 -2.026", "O -0.580 -1.551 -1.834", "O -2.809 -0.213 -1.497", "O -1.318 0.400 -3.576", "O -0.296 1.534 1.321", "Si -0.257 2.342 2.738", "O -1.733 2.331 3.438", "O 0.223 3.855 2.316", "O 0.771 1.672 3.801", "O 2.081 -1.602 -2.029", "O -2.041 -0.456 1.220", "P -1.605 -1.906 1.677", "O -2.918 -2.737 1.581", "O -0.588 -2.445 0.597", "O -0.969 -1.961 3.015", "O 2.067 1.221 -1.855", "O -3.887 -2.806 -0.807", "O 0.744 2.052 -4.175", "H 4.426 -0.158 1.203", "H 1.289 -2.656 0.701", "H 0.611 -1.282 3.015", "H 0.979 3.552 0.566", "H 0.400 -1.630 -2.013", "H -2.896 -0.147 -0.526", "H -0.602 1.009 -3.891", "H -2.472 2.761 2.982", "H 0.510 4.498 2.981", "H 1.091 0.759 3.600", "H 2.314 -1.973 -1.153", "H 2.539 -2.149 -2.685", "H -1.372 0.287 1.319", "H -3.325 -2.795 0.638", "H -0.675 -2.139 -0.365", "H 1.671 1.564 -2.688", "H 2.195 0.258 -2.004", "H -3.553 -1.998 -1.251", "H -3.519 -3.547 -1.315", "H 1.210 1.895 -5.012", "H 0.504 2.994 -4.191"], "intermediate 1": ["O 3.858 -0.566 1.911", "Si 2.302 -0.835 1.513", "O 2.180 -2.295 0.765", "O 1.498 -0.818 2.937", "O 1.783 0.297 0.489", "Si 0.775 1.422 -0.148", "O 1.241 2.996 -0.220", "O -0.455 0.948 -1.125", "Si -1.286 -0.094 -2.033", "O -0.617 -1.595 -1.865", "O -2.831 -0.237 -1.503", "O -1.337 0.383 -3.582", "O -0.256 1.523 1.265", "Si -0.231 2.332 2.675", "O -1.706 2.291 3.383", "O 0.210 3.861 2.259", "O 0.816 1.700 3.747", "O 2.069 -1.536 -2.017", "O -2.000 -0.436 1.196", "P -1.598 -1.888 1.666", "O -2.929 -2.692 1.591", "O -0.602 -2.467 0.585", "O -0.954 -1.946 3.001", "O 1.984 1.219 -1.763", "O -3.910 -2.809 -0.789", "O 0.765 2.059 -4.065", "H 4.465 -0.217 1.241", "H 1.262 -2.631 0.694", "H 0.618 -1.275 3.016", "H 0.922 3.556 0.515", "H 0.362 -1.662 -2.037", "H -2.911 -0.154 -0.533", "H -0.621 0.998 -3.876", "H -2.457 2.684 2.914", "H 0.491 4.503 2.927", "H 1.119 0.776 3.575", "H 2.300 -1.930 -1.149", "H 2.579 -2.025 -2.682", "H -1.309 0.299 1.265", "H -3.341 -2.766 0.652", "H -0.699 -2.176 -0.380", "H 1.612 1.587 -2.604", "H 2.150 0.260 -1.934", "H -3.579 -2.005 -1.243", "H -3.533 -3.554 -1.283", "H 1.277 1.917 -4.878", "H 0.523 3.000 -4.078"], "saddle 2": ["O 1.921 -1.152 1.610", "Si 2.116 -0.814 0.016", "O 3.555 -0.067 -0.192", "O 2.066 -2.166 -0.896", "O 0.993 0.222 -0.485", "Si -0.029 1.499 -0.453", "O 0.355 2.943 0.242", "O -1.414 1.307 -1.301", "Si -2.389 0.290 -2.109", "O -2.947 0.985 -3.471", "O -1.524 -1.041 -2.550", "O -3.644 -0.191 -1.190", "O -0.781 0.968 1.107", "Si -0.437 1.436 2.675", "O 1.131 1.103 2.976", "O -1.460 0.677 3.674", "O -0.718 3.032 2.854", "O 0.684 -0.014 -3.733", "O -2.002 -1.089 0.828", "P -1.332 -2.469 0.777", "O -2.485 -3.560 0.844", "O -0.735 -2.707 -0.664", "O -0.270 -2.699 1.804", "O 0.823 2.129 -2.073", "O -0.807 -1.810 4.349", "O 3.402 2.336 -1.616", "H 1.162 -1.764 1.806", "H 4.384 -0.493 0.076", "H 1.192 -2.601 -0.947", "H 0.779 3.621 -0.302", "H -3.385 1.849 -3.430", "H -0.690 -0.831 -3.047", "H -3.365 -0.581 -0.334", "H 1.499 0.276 2.584", "H -1.225 -0.247 3.975", "H -0.398 3.554 2.097", "H 1.495 -0.529 -3.591", "H 0.626 0.115 -4.694", "H -1.378 -0.061 0.999", "H -2.942 -3.618 1.702", "H -1.087 -2.117 -1.402", "H 3.648 3.083 -1.049", "H 0.771 1.434 -2.783", "H 0.012 -1.845 4.865", "H -0.577 -2.195 3.469", "H 3.590 1.531 -1.083", "H 1.814 2.275 -1.935"], "intermediate 2": ["O 2.010 -1.123 1.494", "Si 2.114 -0.718 -0.092", "O 3.509 0.098 -0.341", "O 2.065 -2.034 -1.053", "O 0.928 0.294 -0.488", "Si -0.113 1.546 -0.448", "O 0.230 2.962 0.315", "O -1.540 1.298 -1.192", "Si -2.534 0.255 -1.949", "O -3.234 0.970 -3.234", "O -1.647 -1.015 -2.503", "O -3.676 -0.314 -0.941", "O -0.810 0.959 1.193", "Si -0.344 1.375 2.764", "O 1.251 1.095 2.901", "O -1.258 0.529 3.789", "O -0.675 2.948 3.008", "O 0.449 0.176 -3.769", "O -1.973 -1.242 0.933", "P -1.219 -2.546 0.803", "O -2.335 -3.674 0.965", "O -0.645 -2.695 -0.677", "O -0.074 -2.780 1.745", "O 0.630 2.221 -2.039", "O -0.486 -1.942 4.321", "O 3.193 2.511 -1.710", "H 1.286 -1.780 1.698", "H 4.367 -0.291 -0.111", "H 1.200 -2.495 -1.060", "H 0.628 3.680 -0.197", "H -3.715 1.804 -3.120", "H -0.855 -0.753 -3.038", "H -3.289 -0.734 -0.136", "H 1.608 0.267 2.495", "H -0.970 -0.401 4.032", "H -0.427 3.514 2.255", "H 1.288 -0.313 -3.724", "H 0.310 0.362 -4.712", "H -1.308 0.043 1.109", "H -1.993 -4.585 0.957", "H -1.084 -2.128 -1.377", "H 3.442 3.262 -1.149", "H 0.559 1.552 -2.778", "H -0.303 -2.307 3.420", "H 0.365 -1.964 4.784", "H 3.442 1.708 -1.198", "H 1.628 2.403 -1.947"], "saddle 3": ["O 1.924 -0.340 1.922", "Si 2.193 -0.409 0.309", "O 3.550 0.425 -0.060", "O 2.338 -1.947 -0.210", "O 0.996 0.337 -0.473", "Si -0.002 1.361 -1.214", "O 0.063 2.954 -0.954", "O -1.347 0.704 -1.819", "Si -2.173 -0.652 -2.186", "O -1.125 -1.924 -2.125", "O -3.374 -0.961 -1.144", "O -2.768 -0.386 -3.678", "O -1.107 1.263 0.782", "Si -0.775 2.162 2.122", "O 0.778 2.020 2.587", "O -1.807 1.820 3.324", "O -1.014 3.679 1.540", "O 1.053 -1.045 -3.553", "O -2.017 -1.144 1.130", "P -1.078 -2.251 1.542", "O -1.911 -3.497 2.099", "O -0.302 -2.793 0.256", "O -0.064 -1.936 2.603", "O 0.912 1.454 -2.740", "O -1.007 -0.354 4.658", "O 3.317 2.123 -2.269", "H 1.214 -0.962 2.263", "H 4.406 0.171 0.316", "H 1.539 -2.498 -0.076", "H -0.362 3.369 -0.173", "H -0.293 -1.797 -2.643", "H -3.052 -1.112 -0.216", "H -3.336 -1.054 -4.091", "H 1.256 1.170 2.420", "H -1.574 1.023 3.882", "H -0.637 4.445 2.000", "H 1.898 -1.414 -3.247", "H 1.018 -1.232 -4.506", "H -1.466 0.332 0.927", "H -2.655 -3.773 1.536", "H -0.669 -2.510 -0.632", "H 3.543 1.595 -1.469", "H 0.992 0.550 -3.181", "H -0.673 -0.965 3.957", "H -1.716 -0.844 5.102", "H 3.427 3.052 -2.011", "H 1.887 1.790 -2.608"], "the products' complex": ["O -1.926 -2.584 2.099", "Si -1.395 -1.666 3.324", "O 0.148 -2.174 3.635", "O -2.372 -1.788 4.616", "O -1.369 -0.077 2.962", "Si -1.168 0.999 1.767", "O -1.532 2.481 2.328", "O -2.135 0.622 0.527", "Si -2.593 0.044 -0.917", "O -1.372 -0.801 -1.606", "O -3.907 -0.878 -0.608", "O -3.018 1.243 -1.931", "O 1.148 2.693 -0.514", "Si -0.002 3.569 -1.262", "O 0.684 4.919 -1.877", "O -1.063 3.924 -0.058", "O -0.782 2.731 -2.429", "O 4.668 -3.015 -0.731", "O 1.858 -1.013 0.372", "P 1.290 -2.478 0.313", "O 1.651 -3.187 1.672", "O 2.121 -3.211 -0.768", "O -0.177 -2.515 0.031", "O 0.408 0.916 1.309", "O 2.485 0.829 -1.768", "O 0.274 0.481 -3.357", "H -1.355 -2.634 1.291", "H 0.686 -1.693 4.283", "H -2.503 -2.648 5.042", "H -1.439 3.185 1.650", "H -0.893 -1.463 -1.035", "H -4.326 -1.353 -1.341", "H -2.306 1.885 -2.165", "H 0.254 5.383 -2.612", "H -1.775 4.561 -0.221", "H -0.325 1.974 -2.895", "H 5.046 -3.371 0.090", "H 4.940 -2.082 -0.748", "H 1.721 2.039 -1.034", "H 1.138 -2.848 2.462", "H 3.145 -3.125 -0.729", "H 0.183 0.191 -4.277", "H 1.256 -0.312 0.792", "H 2.416 0.106 -1.114", "H 1.804 0.607 -2.446", "H -0.321 -0.097 -2.816", "H 0.727 1.632 0.692"], "saddle 4": ["O 1.534 -0.882 2.809", "Si 2.310 -0.827 1.377", "O 3.891 -0.517 1.604", "O 2.134 -2.223 0.535", "O 1.773 0.397 0.464", "Si 0.927 1.444 -0.415", "O 1.199 3.023 -0.231", "O -0.446 0.990 -1.133", "Si -1.390 -0.016 -1.992", "O -0.680 -1.504 -1.999", "O -2.840 -0.192 -1.271", "O -1.614 0.585 -3.484", "O -0.430 1.524 1.371", "Si -0.248 2.288 2.811", "O -1.669 2.563 3.563", "O 0.473 3.680 2.314", "O 0.648 1.447 3.866", "O 2.060 -1.355 -2.163", "O -1.926 -0.561 1.187", "P -1.520 -1.967 1.590", "O -2.804 -2.894 1.629", "O -0.583 -2.586 0.438", "O -0.773 -2.118 2.879", "O 1.963 1.254 -1.876", "O -4.079 -2.726 -0.692", "O 0.715 2.051 -4.031", "H 0.664 -1.390 2.884", "H 4.412 -1.101 2.175", "H 1.210 -2.565 0.504", "H 0.956 3.450 0.621", "H 0.286 -1.545 -2.209", "H -2.714 -0.281 -0.285", "H -0.870 1.124 -3.839", "H -2.307 3.170 3.158", "H 0.936 4.260 2.937", "H 1.055 0.601 3.550", "H 2.269 -1.806 -1.314", "H 2.604 -1.779 -2.845", "H -1.024 0.699 1.323", "H -3.331 -2.868 0.770", "H -0.717 -2.233 -0.486", "H 1.568 1.622 -2.735", "H 2.157 0.276 -2.053", "H -3.710 -1.914 -1.097", "H -3.810 -3.446 -1.284", "H 0.560 3.010 -4.067", "H 1.177 1.836 -4.859"]}, "run_times": ["search by a learned potential (OrbMol-v2) plus a model of solvation (47 atoms): 1,911 s on 32 vCPUs (AMD EPYC).", "convergence of saddles, with the descents to their ends, by B3LYP-D4 in C-PCM water, in PySCF, 8 runs (47 atoms): 2,198 to 5,524 s each on 32 vCPUs (AMD EPYC, Intel Xeon).", "relaxation of the lowest candidates by B3LYP-D4 in C-PCM water, in PySCF, 5 runs (47 atoms): 181 to 2,544 s each on 32 vCPUs (AMD EPYC, Intel Xeon).", "vibrations by B3LYP-D4 in C-PCM water, in PySCF, 33 runs (27 to 47 atoms): 1,330 to 3,986 s each on 32 vCPUs (AMD EPYC, Intel Xeon).", "def2-TZVPD single points in PySCF, in four functionals in SMD water, and in ωB97M-V also in C-PCM and a vacuum, 13 runs (47 atoms): 1,068 to 1,872 s each on 32 vCPUs (AMD EPYC, Intel Xeon).", "search by a learned potential (OrbMol-v2) plus a model of solvation, 3 runs (20 to 27 atoms): 370 to 636 s each on 16 vCPUs (AMD EPYC, Intel Xeon).", "relaxation of the lowest candidates by B3LYP-D4 in C-PCM water, in PySCF (27 atoms): 616 s on 16 vCPUs (AMD EPYC).", "relaxation of the lowest candidates by B3LYP-D4 in C-PCM water, in PySCF, 2 runs (20 to 21 atoms): 182 to 318 s each on 8 vCPUs (AMD EPYC, Intel Xeon).", "vibrations by B3LYP-D4 in C-PCM water, in PySCF, 2 runs (20 to 21 atoms): 343 to 571 s each on 16 vCPUs (AMD EPYC).", "search by a learned potential (OrbMol-v2) plus a model of solvation, 2 runs (3 to 9 atoms): 10 to 208 s each on 4 vCPUs (AMD EPYC).", "relaxation of the lowest candidates by B3LYP-D4 in C-PCM water, in PySCF, 2 runs (3 to 9 atoms): 17 to 57 s each on 4 vCPUs (AMD EPYC).", "vibrations by B3LYP-D4 in C-PCM water, in PySCF, 2 runs (3 to 9 atoms): 7 to 62 s each on 4 vCPUs (AMD EPYC).", "def2-TZVPD single points in PySCF, in four functionals in SMD water, and in ωB97M-V also in C-PCM and a vacuum (27 atoms): 858 s on 8 vCPUs (AMD EPYC).", "def2-TZVPD single points in PySCF, in four functionals in SMD water, and in ωB97M-V also in C-PCM and a vacuum, 4 runs (3 to 21 atoms): 18 to 960 s each on 4 vCPUs (AMD EPYC, Intel Xeon)."]}